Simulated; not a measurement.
{"formula": "La2ZrIrP2O2", "space_group": "P-4m2", "property": "orbital make-up of the electronic states", "method": {"name": "r²SCAN, with Löwdin's projections of the states", "program": "our DFT code", "known_error": "In our tests on 61 crystals, our DFT code and VASP agreed within 0.05 eV on a centre and 1 point on a share nine times in ten, but another choice of orbitals often changes a share by 10 to 60% of itself, and typically moves a centre by 0.1 eV, or by 0.3 for an early metal's d and 0.7 for a metal's p."}, "notes": ["Our DFT code projects the states on free atoms' orbitals, made orthogonal by Löwdin's method, and our own script averages over energy, so counts and shares are approximate.", "A shell's centre is the mean energy of the middle 80% of its filled states, over all its element's atoms, and its marks are the means around their 10% and 90% points. Its count includes its share of the bonds, so a formally empty shell has one too.", "What a shell has below the lowest energy that is counted, as in the 2s bands of N, O and F, is left out, so its count can be short.", "Energies are from the Fermi level, and states are counted down to −12 eV. A shell may have gaps between its marks, so its centre is a mean and needn't be a level. Weight in a distant band can pull a mark far out, and the centre too.", "Densities of states are of both spins, and are converged to about 5%, except beside narrow peaks and in dips. Those at the Fermi level are averaged over about 0.1 eV, so beside a steep edge they take in its tail.", "The rest of the states lies in shells that aren't named, such as most elements' outer s, or in no orbital, as between the atoms. Most metals' empty p shells aren't projected on, so their neighbours' counts and shares take in part of that weight.", "The d shell of La is wide enough to take in part of the neighbours' states, so its weight in the filled states and at the Fermi level can be too high.", "The f shell of La is empty in the free atom, so its count is mixed in from other states, and its weight in the filled states and at the Fermi level depends much on the projection.", "These states are calculated without spin–orbit coupling, which would split Ir 5d."], "structure": {"cell": {"a": 4.077, "c": 9.044}, "sites": [["La", "2g", 0, 0.5, 0.3651], ["Zr", "1a", 0, 0, 0], ["Ir", "1b", 0.5, 0.5, 0], ["P", "2g", 0, 0.5, 0.8327], ["O", "1c", 0.5, 0.5, 0.5], ["O", "1d", 0, 0, 0.5]], "relaxed_in": "r²SCAN", "starting_structure": "a calculated one from the Open Quantum Materials Database"}, "values": {"filled_shells": {"La 5d": {"electrons_per_atom": 1.4, "centre_eV": -4.23, "lower_mark_eV": -6.3, "upper_mark_eV": -2.0}, "La 4f": {"electrons_per_atom": 0.2, "centre_eV": -3.38, "lower_mark_eV": -4.7, "upper_mark_eV": -1.2}, "Zr 4d": {"electrons_per_atom": 3.1, "centre_eV": -3.08, "lower_mark_eV": -7.9, "upper_mark_eV": -0.7}, "Ir 5d": {"electrons_per_atom": 8.0, "centre_eV": -2.98, "lower_mark_eV": -5.0, "upper_mark_eV": -0.9}, "P 3p": {"electrons_per_atom": 3.7, "centre_eV": -3.56, "lower_mark_eV": -5.4, "upper_mark_eV": -1.3}, "O 2p": {"electrons_per_atom": 4.7, "centre_eV": -4.01, "lower_mark_eV": -4.8, "upper_mark_eV": -3.1}}, "states_at_the_fermi_level_per_eV_per_atom": 0.18, "mean_states_per_eV_per_atom_in_ranges_from_the_fermi_level": {"−1.5 to 0 eV": 0.29, "−0.3 to 0 eV": 0.21, "0 to 0.3 eV": 0.17, "0 to 1.5 eV": 0.33}, "shares_at_the_fermi_level_percent": {"Ir 5d": 47, "P 3p": 23, "Zr 4d": 18, "La 5d": 4, "La 4f": 2, "O 2p": 1, "the rest": 6}, "states_at_the_fermi_level_per_eV_per_atom_of_its_element": {"La 5d": 0.026, "La 4f": 0.013, "Zr 4d": 0.26, "Ir 5d": 0.67, "P 3p": 0.16, "O 2p": 0.011}}, "ground_state": {"method": "r²SCAN", "program": "our DFT code", "energy_above_hull_meV_per_atom": 96, "magnetic_order": "none"}, "notes_on_the_results": {"notes": ["Within 1.5 eV of the Fermi level the density of states, per eV and atom and averaged over about 0.1 eV, is highest (0.76) at +1.20 eV. It stays above half of that from +0.93 to +1.43 eV. Within 1.5 eV of the Fermi level it is lowest (0.15) at +0.65 eV."]}, "run_times": {"this_property": ["Our DFT code, r²SCAN single point with density of states (8 atoms, 324 k-points, 2,048-point k-mesh for the density of states): 22 s on 16 vCPUs (AMD EPYC)."]}}